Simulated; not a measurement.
{"formula": "MgBeSi2P4", "space_group": "I-4", "property": "point defect", "of": {"defect": "Tb on Mg's site"}, "method": {"name": "HSE06 supercell at one k-point, with the atoms held where r²SCAN left them after a search in PBEsol, and corrected for its size, with the 4f electrons of Tb held in the core, as many as Tb³⁺ has", "program": "VASP 6.6.1, with our DFT code for the band gap and the permittivities, and pydefect 0.10.1 for the correction", "known_error": "This sort of defect wasn't checked systematically, but donors' levels deeper than 0.1 eV were 0.3 eV from measured ones on average, and anion vacancies' 0.5 eV; any level at which the 4f shell of Tb gains or loses an electron is missing, and so is any charge that needs one."}, "notes": ["Charges from +1 to −1 were calculated, in a supercell of 48 atoms whose images lie 10.0 Å apart. There, at one mean-value k-point, away from Γ, VASP relaxed 13 defect structures with PBEsol, and then, with r²SCAN, the best at each charge that the defect held. A relaxation stops, often at its first step in the second functional, once it is predicted to gain under 4 meV more in the first or 8 meV in the second, and that gain is counted. One that runs out of steps may have up to 50 meV left. The size correction (after Kumagai and Oba) uses a static permittivity of 10.1 to 10.4 by axis.", "The 4f electrons of Tb are held in the core, so any band edge, level or trapping that they would bring is left out.", "Only the nearest neighbours are listed, so longer bonds may be left out.", "A shallow level's depth isn't the hybrid's own, since the model takes its mass and permittivity from the study in r²SCAN.", "The remaining notes are on the crystal's structure and ground state.", "The gap in r²SCAN is typically 20 to 30% too narrow, by our tests."], "values": {"host_band_gap_eV": 1.98, "stable_charges": [1, 0], "transition_levels": [{"charges": "+1/0", "above_valence_band_eV": 1.93, "below_conduction_band_eV": 0.05, "kind": "shallow donor"}]}, "structure": {"cell": {"a": 5.368, "c": 10.417}, "sites": [["Mg", "2a", 0, 0, 0], ["Be", "2c", 0, 0.5, 0.25], ["Si", "2b", 0, 0, 0.5], ["Si", "2d", 0, 0.5, 0.75], ["P", "8g", 0.2288, 0.2354, 0.3657]], "relaxed_in": "r²SCAN", "starting_structure": "a calculated one from the Open Quantum Materials Database"}, "ground_state": {"method": "r²SCAN", "program": "our DFT code", "energy_above_hull_meV_per_atom": 54, "magnetic_order": "none"}, "notes_on_the_results": {"notes": ["VASP then ran HSE06 on three of the defect's structures and on the perfect cell, with the atoms held. Those are the states that were stable in r²SCAN or might become so, and the hybrid hasn't tested any other charge. The valence-band top is the perfect cell's highest level, moved by r²SCAN's step from its k-point to the true top, and the gap of 2.0 eV is HSE06's by our DFT code.", "As the Fermi level rises through the gap, the defect's charge goes from +1 to 0. (+1/0) is shallow: no deeper state of its electron was found, and a hydrogen-like model with a calculated band mass of 0.39 free-electron masses binds it by roughly 0.051 eV. No negative state was found to be stable in the gap (though the crossing (+1/−1) lies only 0.12 eV inside the conduction band).", "Counting from the valence-band top, the study from r²SCAN's energies, in the same gap, has (+1/0) shallow, about 0.051 eV from the conduction-band bottom by a hydrogen-like model.", "At a charge of +1, it has 4 P at 2.63 to 2.70 Å, where Mg had 4 P at 2.47 Å, and lies 0.3 Å off the site."]}, "run_times": {"this_property": ["Our DFT code, r²SCAN single point (8 atoms, 75 k-points): 4 s on 4 vCPUs (Intel Xeon 6975P-C).", "Our DFT code, HSE06 single point with band energies (8 atoms, 75 k-points, bands at 4 k-points): 44 s on 16 vCPUs (Intel Xeon).", "Our DFT code, r²SCAN single point with band energies (8 atoms, 128 k-points, bands at 4 k-points): 4 s on 4 vCPUs (AMD EPYC 9R45).", "Our DFT code, r²SCAN DFPT Γ-point phonons, permittivity and Born charges with their ground state (8 atoms, 5×5×5 k-mesh, further k-points of its own for the field's response): 52 s on 4 vCPUs (Intel Xeon 6975P-C).", "pydefect, finite-size charge corrections, 14 runs: 2 to 3 s each on 4 vCPUs, summing to 30 s.", "Its runs, timed or not, include those on the perfect crystal, and the semilocal search for the defect's structures."]}}